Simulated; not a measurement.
{"formula": "Y3FeGa3Ge2", "space_group": "P-62m", "property": "surface energy and work function", "of": {"face": "(1 0 -1 0)", "termination": "Y, with Ge at 0.44 Å beneath it as cut"}, "method": {"name": "r²SCAN on a slab", "program": "dft", "known_error": "In our r²SCAN tests on four faces of Fe and Ni, work functions were 0.25 to 1.0 eV too low, and Fe's mean surface energy matched measurement; other magnets' are untested."}, "notes": ["The slab was started in the crystal's magnetic order, and no other was tried at the face.", "The surface stress is rough: in our test on one face of a metal, it went from 0.8 to 1.9 N/m with the mesh and the thickness.", "The moments are sizes, for each element's outermost atoms, however deep those lie. Each is within a sphere whose radius is about 0.4 of its atom's shortest bond, so a change in that bond at the face changes the value by that alone.", "The cut breaks 13.8 Y–Ga (3.30 Å), 13.8 Y–Ge (2.96 Å), 13.8 Y–Y (3.68 Å) and 6.9 Ga–Ge (2.78 Å) bonds per nm², for the two new faces together.", "The slab is bare and stoichiometric. A learned potential (PET-OMat) chose its cut and starting positions, from which r²SCAN relaxed it. A reconstruction may have been missed, and no other thickness was tried.", "The remaining notes are on the crystal's structure and ground state.", "r²SCAN puts the magnetic metals Cr, Fe and Co too low in energy beside many of their compounds, so one that has been made can seem unstable, most of all where that element is among its competing phases.", "r²SCAN can give a metal moments that are too large, or that the real one lacks, and can choose the wrong order."], "caution": "Some of these results are doubtful; see the notes after them.", "values": {"surface_energy_J_per_m2": 1.21, "work_function_eV": 2.95, "tensile_surface_stress_averaged_over_directions_N_per_m": 0.7, "outer_atoms_move_out_from_slab_middle_A": {"Y": -0.13}, "moment_within_spheres_of_topmost_atoms_μB": {"Fe": 2.22}, "their_moment_within_spheres_in_the_crystal_μB": {"Fe": 2.14}}, "structure": {"cell": {"a": 6.99, "c": 4.133}, "sites": [["Y", "3f", 0.4054, 0, 0], ["Fe", "1a", 0, 0, 0], ["Ga", "3g", 0.7743, 0, 0.5], ["Ge", "2d", "1/3", "2/3", 0.5]], "relaxed_in": "r²SCAN", "starting_structure": "a calculated one from the Alexandria database", "slab": {"atoms": 36, "thickness_A": 12.1, "surface_cell": {"a": 6.99, "b": 8.27, "gamma": 90.0}}}, "ground_state": {"method": "r²SCAN", "program": "dft", "energy_above_hull_meV_per_atom": 60, "magnetic_order": "antiferromagnetic"}, "notes_on_the_results": {"notes": ["Those differ slightly, which adds to the error of any difference between the runs, and can by itself fail a check.", "The remaining notes are on the crystal's structure and ground state.", "Against the structure on which the magnetic orders were first compared, the lowest one's relaxation shifts atoms by up to 0.04 Å."]}, "run_times": {"this_property": ["The learned potential PET-OMat, first guess at the structure, which DFT may not use (18 atoms): 10 s on 4 vCPUs (AMD EPYC).", "The learned potential PET-OMat, screening and relaxations of candidate slabs, 4 runs: from 26 s (at most 96 atoms, 1 face) to 1.8 min (at most 155 atoms, 4 faces) on 16 vCPUs, summing to 4.1 min.", "r²SCAN relaxation in a fixed cell, 3 runs (spin-polarised, cell with vacuum): from 89 s (36 atoms, 30 k-points, 6 steps) to 4.0 min (36 atoms, 36 k-points, 7 steps) on 16 vCPUs (Intel Xeon), summing to 8.6 min.", "r²SCAN single point, 5 runs (spin-polarised): from 2.0 min (36 atoms, 56 k-points, cell with vacuum) to 5.8 min (54 atoms, 35 k-points, cell with vacuum) on 16 vCPUs (Intel Xeon), summing to 22 min.", "r²SCAN single point (18 atoms, 8×8×8 k-mesh, spin-polarised): 1.7 min on 16 vCPUs (Intel Xeon).", "Together these used 9.7 vCPU-hours.", "These runs were for 3 cuts of its faces together."]}}